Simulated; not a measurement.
{"formula": "BaRuRhGe2", "space_group": "I-4m2", "property": "surface energy and work function", "of": {"face": "(0 0 1)", "termination": "half a plane of Ba, with Ge at 1.73 Å beneath it as cut"}, "method": {"name": "r²SCAN on a slab", "program": "dft", "known_error": "In our r²SCAN tests, work functions were 0.2 eV too low on average and up to 0.7 (37 faces of 16 crystals), and five elements' mean surface energies within 21% of measurement; compounds' are untested."}, "notes": ["The surface stress is rough: in our test on one face of a metal, it went from 0.8 to 1.9 N/m with the mesh and the thickness.", "The cut leaves half of one plane on each side, and a face that ends in a whole plane can have very different values.", "The cut breaks 21.7 Ba–Ge (3.49 Å), 10.9 Ba–Rh (3.58 Å) and 10.9 Ba–Ru (3.58 Å) bonds per nm², for the two new faces together.", "The slab is bare and stoichiometric. A learned potential (PET-OMat) chose its cut and starting positions, from which r²SCAN relaxed it. A reconstruction may have been missed, and no other thickness was tried."], "values": {"surface_energy_J_per_m2": 0.79, "work_function_eV": 1.36, "tensile_surface_stress_averaged_over_directions_N_per_m": 0.5, "outer_atoms_move_out_from_slab_middle_A": {"Ba": -0.36}}, "structure": {"cell": {"a": 4.291, "c": 11.485}, "sites": [["Ba", "2a", 0, 0, 0], ["Ru", "2c", 0, 0.5, 0.25], ["Rh", "2d", 0, 0.5, 0.75], ["Ge", "4e", 0, 0, 0.349]], "relaxed_in": "r²SCAN", "starting_structure": "a calculated one from the Alexandria database", "slab": {"atoms": 30, "thickness_A": 17.2, "surface_cell": {"a": 6.07, "b": 6.07, "gamma": 90.0}}}, "ground_state": {"method": "r²SCAN", "program": "dft", "energy_above_hull_meV_per_atom": 0, "magnetic_order": "none"}, "run_times": {"this_property": ["The learned potential PET-OMat, first guess at the structure, which DFT may not use (5 atoms): 11 s on 4 vCPUs (AMD EPYC).", "The learned potential PET-OMat, screening and relaxations of candidate slabs, 3 runs (at most 112 atoms): from 33 s (1 face) to 2.2 min (12 faces) on 16 vCPUs (AMD EPYC), summing to 3.5 min.", "r²SCAN relaxation in a fixed cell, 4 runs (cell with vacuum): from 43 s (20 atoms, 81 k-points, 5 steps) to 94 s (30 atoms, 36 k-points, 5 steps) on 16 vCPUs, summing to 4.5 min.", "r²SCAN single point, 6 runs: from 36 s (10 atoms, 972 k-points) to 87 s (40 atoms, 63 k-points, cell with vacuum) on 16 vCPUs, summing to 5.0 min.", "r²SCAN single point, 2 runs (5 atoms): 1.8 min (2,873 k-points) and 2.4 min (2,093 k-points) on 4 vCPUs (Intel Xeon).", "Together these used 3.7 vCPU-hours.", "These runs were for 4 cuts of its faces together."]}}